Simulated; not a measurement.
{"formula": "PdGeF6", "space_group": "R-3", "property": "surface energy and band edges", "of": {"face": "(0 1 -1 2)", "termination": "F, with 2 F at 1.09 Å beneath it as cut"}, "method": {"name": "r²SCAN on a slab, with HSE06 for the band edges that are marked so", "program": "dft", "known_error": "Magnets with a gap are untested, and on ten faces of other crystals ionisation energies were on average 0.8 eV too low in r²SCAN and 0.4 eV off in HSE06, and up to 1.7 and 1.1 too low."}, "notes": ["The slab was started in the crystal's magnetic order, and no other was tried at the face.", "The band edges are the crystal's own, and leave out the face's states in the gap.", "The moments are sizes, for each element's outermost atoms, however deep those lie. Each is within a sphere whose radius is about 0.4 of its atom's shortest bond, so a change in that bond at the face changes the value by that alone.", "The cut breaks 7.4 Pd–F (2.18 Å) bonds per nm², for the two new faces together.", "The slab's atoms weren't shaken in DFT, so any distortion that orders the orbitals at the face may have been missed. In our tests with a U on six faces whose ions have a choice of orbitals, shaking lowered two surface energies, by 12 and 23%.", "The slab is bare and stoichiometric. A learned potential (PET-OMat) chose its cut and starting positions, from which r²SCAN relaxed it, with its middle held. A reconstruction may have been missed.", "The remaining notes are on the crystal's structure and ground state.", "r²SCAN can choose the wrong magnetic order, or give one to a crystal that really has none."], "caution": "The crystal's structure or ground state is in some doubt; see the notes after the results.", "structure": {"cell": {"a": 5.009, "c": 13.786}, "sites": [["Pd", "3a", 0, 0, 0], ["Ge", "3b", 0, 0, 0.5], ["F", "18f", -0.0012, 0.2935, 0.5754]], "relaxed_in": "r²SCAN", "starting_structure": "a calculated one, made by putting other elements into a structure from the Materials Project or the Crystallography Open Database and relaxing it with the learned potential PET-OMat", "slab": {"atoms": 80, "thickness_A": 18.4, "surface_cell": {"a": 5.01, "b": 10.86, "gamma": 90.0}}}, "values": {"surface_energy_J_per_m2": 0.42, "ionisation_energy_eV": 9.01, "electron_affinity_eV": 6.49, "ionisation_energy_hse06_eV": 10.14, "electron_affinity_hse06_eV": 5.81, "gap_at_face_eV": 1.72, "filled_surface_states_above_valence_top_eV": 0.17, "empty_surface_states_below_conduction_bottom_eV": 0.63, "tensile_surface_stress_averaged_over_directions_N_per_m": 0.4, "outer_atoms_move_out_from_slab_middle_A": {"F": -0.04}, "moment_within_spheres_of_topmost_atoms_μB": {"Pd": 1.42}, "their_moment_within_spheres_in_the_crystal_μB": {"Pd": 1.47}}, "ground_state": {"method": "r²SCAN", "program": "dft", "energy_above_hull_meV_per_atom": 0, "magnetic_order": "antiferromagnetic"}, "notes_on_the_results": {"notes": ["The remaining notes are on the crystal's structure and ground state.", "Without a U, the gap in r²SCAN of a compound with moments on an open d shell can be several times too narrow."]}, "run_times": {"this_property": ["The learned potential PET-OMat, first guess at the structure, which DFT may not use (16 atoms): 10 s on 4 vCPUs (AMD EPYC).", "The learned potential PET-OMat, screening and relaxations of candidate slabs, 4 runs: from 97 s (at most 96 atoms, 1 face) to 10 min (at most 96 atoms, 11 faces) on 16 vCPUs, summing to 23 min.", "r²SCAN relaxation in a fixed cell, 6 runs (8 k-points, spin-polarised, cell with vacuum): from 65 s (48 atoms, 4 steps) to 1.7 min (80 atoms, 7 steps) on 16 vCPUs (AMD EPYC), summing to 8.0 min.", "r²SCAN single point, 4 runs (spin-polarised): from 17 s (16 atoms, 56 k-points) to 2.3 min (48 atoms, 8 k-points, cell with vacuum) on 4 vCPUs, summing to 3.4 min.", "r²SCAN single point, 8 runs (spin-polarised, cell with vacuum): from 27 s (48 atoms, 6 k-points) to 1.8 min (80 atoms, 12 k-points) on 16 vCPUs, summing to 8.3 min.", "r²SCAN single point with band energies, 3 runs (spin-polarised, cell with vacuum): from 2.5 min (80 atoms, 8 k-points, bands at 22 k-points) to 6.2 min (80 atoms, 12 k-points, bands at 22 k-points) on 16 vCPUs, summing to 12 min.", "r²SCAN single point with band energies (16 atoms, 32 k-points, bands at 1 k-point, spin-polarised): 8 s on 4 vCPUs (AMD EPYC).", "HSE06 single point (16 atoms, 32 k-points, spin-polarised): 16 s on 16 vCPUs (AMD EPYC).", "HSE06 single point, 3 runs (6 k-points, spin-polarised, cell with vacuum): from 2.2 min (48 atoms) to 6.9 min (64 atoms) on 16 vCPUs, summing to 13 min.", "Together these used 17 vCPU-hours.", "These runs were for 3 cuts of its faces together."]}}